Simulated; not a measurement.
{"formula": "RbCuCl3", "space_group": "Pbcn", "property": "band gap", "method": {"name": "HSE06, without phonons or spin–orbit coupling", "program": "dft", "known_error": "In our tests on 44 magnetic insulators of 3d metals, HSE06 missed the measured gap, mostly an edge of absorption, by 0.7 eV on average, and was usually too wide."}, "notes": ["Whether the gap is direct is judged in the zone of the magnetic cell, which is twice as large as the crystal's primitive cell and folds its bands.", "Excitations within a partly filled d shell can absorb light far below this gap.", "The remaining notes are on the crystal's structure and ground state.", "A real form can lie above another if it is made at high pressure or temperature. DFT can also misrank two forms, as r²SCAN puts rutile above anatase, and hcp Co above bcc.", "r²SCAN+rVV10 can choose the wrong magnetic order, or give one to a crystal that really has none."], "caution": "The crystal's structure or ground state is in some doubt; see the notes after the results.", "structure": {"cell": {"a": 6.929, "b": 11.706, "c": 6.082}, "sites": [["Rb", "4c", 0, 0.3361, 0.25], ["Cu", "4a", 0, 0, 0], ["Cl", "4c", 0, 0.8474, 0.25], ["Cl", "8d", 0.2454, 0.0851, 0.193]], "relaxed_in": "r²SCAN+rVV10", "starting_structure": "a calculated one from the Materials Project"}, "values": {"band_gap_eV": 2.76, "gap_type": "direct", "least_direct_gap_eV": 2.76, "sizes_of_the_largest_moments_within_atomic_spheres_μB": {"Cu": 0.66, "Cl": 0.13}}, "ground_state": {"method": "r²SCAN+rVV10", "program": "dft", "energy_above_hull_meV_per_atom": 16, "band_gap_eV": 0.97, "magnetic_order": "antiferromagnetic"}, "notes_on_the_results": {"notes": ["The remaining notes are on the crystal's structure and ground state.", "The crystal lies 16 meV per atom above another structure of this formula, one from the Materials Project in space group I4/mcm."]}, "run_times": {"this_property": ["HSE06 single point with band energies (40 atoms, 6 k-points, bands at 8 k-points, spin-polarised): 3.2 min on 32 vCPUs (Intel Xeon)."]}}